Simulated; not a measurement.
{"formula": "SrNi4Zn8", "space_group": "I4/mmm", "property": "relaxed structure and formation energy", "method": {"name": "r²SCAN", "program": "dft", "known_error": "On alloys and other crystals with few anions or none in our tests, it missed measured formation enthalpies by 0.05 eV per atom and volumes by 1.5% on average. Its competing phases and elements may have used any of our builds. Put on one zero, their energies agreed within 0.13 meV per atom in nine of ten, but about one magnetic run in fifty ended in another state."}, "notes": ["A learned potential took the relaxation's first steps, and DFT finished it. No distortion of lower symmetry was looked for, except any that an order of spins or orbitals brings, so the crystal may be unstable against one.", "The hull is built from a list of measured and predicted phases of these elements, in the same method. Most of those were relaxed by a learned potential and then loosely by DFT, which in a few left the potential's cell as it was.", "In our tests the cohesive energies of 22 transition metals missed by 0.4 eV per atom on average, and a compound carries its elements' errors in proportion.", "The states at the Fermi level are averaged over about 0.1 eV.", "A label such as Zn1 counts that element's sites, in the structure's order.", "The formation energy is relative to fcc Sr (ferromagnetic in r²SCAN, unlike the real metal; the moments lower that metal by about 8 meV per Sr atom), ferromagnetic fcc Ni and hcp Zn.", "Our list of phases has no other structure of this formula, so none was compared."], "structure": {"cell": {"a": 8.599, "c": 5.01}, "sites": [["Sr", "2a", 0, 0, 0], ["Ni", "8f", 0.25, 0.25, 0.25], ["Zn", "8i", 0.3437, 0, 0], ["Zn", "8j", 0.2666, 0.5, 0]], "relaxed_in": "r²SCAN", "before_relaxation": {"source": "a calculated one from the Alexandria database", "space_group": "I4/mmm", "cell": {"a": 8.712, "c": 5.098}, "sites": [["Sr", "2a", 0, 0, 0], ["Ni", "8f", 0.25, 0.25, 0.25], ["Zn", "8i", 0.3433, 0, 0], ["Zn", "8j", 0.2698, 0.5, 0]]}}, "values": {"formation_energy_eV_per_atom": -0.218, "energy_above_hull_meV_per_atom": 39, "cohesive_energy_eV_per_atom": 2.69, "band_gap_eV": 0.0, "states_at_fermi_level_per_eV_per_atom": 0.46, "unenhanced_sommerfeld_coefficient_mJ_per_K2_per_mol_of_atoms": 1.1, "density_g_per_cm3": 7.58, "volume_Å3_per_atom": 14.25, "magnetic_order": "none", "dimensions_of_bonding": 3, "is_polar": false, "nearest_neighbours_Å": {"Ni–Zn": 2.49, "Sr–Zn": 2.96}, "neighbours": {"Sr": "12 Zn (4 at 2.96 and 8 at 3.21 Å) and 8 Ni at 3.29 Å", "Ni": "8 Zn (4 at 2.49 and 4 at 2.62 Å), 2 Ni at 2.51 Å and 2 Sr at 3.29 Å [icosahedron]", "Zn1": "4 Ni at 2.62 Å, 9 Zn (5 at 2.66 to 2.69 and 4 at 3.14 Å) and 1 Sr at 2.96 Å", "Zn2": "4 Ni at 2.49 Å, 6 Zn (2 at 2.66, 2 at 2.68 and 2 at 2.84 Å) and 2 Sr at 3.21 Å [distorted icosahedron]"}, "lowest_mixture_of_other_formulas": [{"formula": "NiZn", "space_group": "P4/mmm", "share_of_atoms": 0.538, "formation_energy_eV_per_atom": -0.254, "structure_is_from": "the Materials Project"}, {"formula": "SrZn5", "space_group": "Pnma", "share_of_atoms": 0.346, "formation_energy_eV_per_atom": -0.26, "structure_is_from": "the Materials Project"}, {"formula": "SrNi2Zn3", "space_group": "Cmcm", "share_of_atoms": 0.115, "formation_energy_eV_per_atom": -0.267, "structure_is_from": "OQMD"}], "energy_above_that_mixture_meV_per_atom": 39}, "notes_on_the_results": {"notes": ["The relaxed crystal is itself among the listed phases, one from Alexandria.", "No lower state came from starting with parallel or opposed spins."]}, "run_times": {"relaxation_and_ground_state": ["The learned potential PET-OMat, first guess at the structure, which DFT may not use (13 atoms): 8 s on 4 vCPUs (AMD EPYC).", "r²SCAN single point, 8 runs (13 atoms): from 10 s (160 k-points, light settings) to 22 s (500 k-points) on 4 vCPUs (AMD EPYC), summing to 2.0 min.", "r²SCAN single point, 4 runs (spin-polarised, light settings): from 9 s (13 atoms, 160 k-points) to 30 s (26 atoms, 96 k-points) on 16 vCPUs (AMD EPYC), summing to 62 s.", "r²SCAN relaxation (13 atoms, 180 k-points, 5 steps): 10 s on 16 vCPUs (AMD EPYC).", "r²SCAN single point with band energies (13 atoms, 256 k-points, bands at 140 k-points): 12 s on 16 vCPUs (AMD EPYC).", "Together these used 31 vCPU-minutes."]}}